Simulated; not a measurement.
{"formula": "La8MgCo2", "space_group": "C2/m", "property": "Bader charges", "method": {"name": "r²SCAN, with Bader's analysis of the density", "program": "our DFT code", "known_error": "In our tests on over 100 crystals, our DFT code's and VASP's mean charges of an element differed by 0.01 e in the median, and by about 0.3 e at most, in perchlorates, where our DFT code's match a calculation with all the electrons."}, "notes": ["Sites are numbered by element in the order of the structure's list, and are given only where an element's atoms differ by 0.05 e or more.", "A Bader charge is not an oxidation state: in a salt it's usually smaller, and in an alloy it also counts how the atoms share the space.", "Our own script averages the atoms' charges, and gives any maximum of the density on a bond between two like atoms of a non-metal or metalloid to those atoms.", "Electrons between the atoms, as in an electride, count as an atom's unless the density has a maximum there.", "The remaining notes are on the crystal's structure and ground state.", "r²SCAN puts the magnetic metals Cr, Fe and Co too low in energy beside many of their compounds, so one that has been made can seem unstable, most of all where that element is among its competing phases."], "caution": "The crystal's structure or ground state is in some doubt; see the notes after the results.", "values": {"mean_charges_e": {"La": 0.41, "Mg": 0.51, "Co": -1.88}, "charges_of_unlike_sites_e": {"La1": 0.2, "La2": 0.48, "La3": 0.47}, "mean_basin_volumes_Å3": {"La": 34.6, "Mg": 18.9, "Co": 27.1}}, "structure": {"cell": {"a": 13.132, "b": 8.006, "c": 6.665, "beta": 93.54}, "sites": [["La", "4i", 0.1148, 0, 0.5655], ["La", "4i", 0.4026, 0, 0.2942], ["La", "8j", 0.1628, 0.2785, 0.1856], ["Mg", "2a", 0, 0, 0], ["Co", "4i", 0.2188, 0, 0.9793]], "relaxed_in": "r²SCAN", "starting_structure": "a calculated one from the Alexandria database"}, "ground_state": {"method": "r²SCAN", "program": "our DFT code", "energy_above_hull_meV_per_atom": 84, "magnetic_order": "ferromagnetic", "kind_of_order_is_decided_in_this_method": false}, "notes_on_the_results": {"notes": ["The remaining notes are on the crystal's structure and ground state.", "The magnetic order is undecided, since the lowest states are too close to rank with confidence. DFT often gives a metal weak moments that the real one lacks, so this one's may not be real."]}, "run_times": {"this_property": ["Our DFT code, r²SCAN single point with Bader charges (11 atoms, 256 k-points, spin-polarised): 78 s on 16 vCPUs (AMD EPYC)."]}}